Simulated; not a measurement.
{"formula": "SrCaF4", "space_group": "I4_1/amd", "property": "large polarons", "method": {"name": "r²SCAN, by Fröhlich's model and Feynman's solution of it, from the band masses, the Born charges and the vibrations at Γ", "program": "dft", "known_error": "In our tests on six simple semiconductors and halides, the electrons' coupling lay within 20% of the value that follows from measurements in five (listed by Devreese, arXiv:cond-mat/0004497) and was half of it in CuCl (whose measured phonon we took from memory), and holes, edges of d or f bands and compounds of Pb, Bi or Po weren't tested."}, "notes": ["Masses are in electron masses, at the polar phonons' energy from each band edge, and α is the Fröhlich coupling. The model leaves out short-range forces, which can trap a carrier whatever its α.", "Here k is in the reciprocal vectors of the cell that is given.", "The remaining notes are on the crystal's structure and ground state.", "The gap of a halide in r²SCAN is typically 25 to 35% too narrow, by our tests."], "caution": "Some of these results are doubtful; see the notes after them.", "values": {"electron_frohlich_coupling": 3.79, "electron_polaron_binding_meV": 211, "electron_polaron_mass_m_e": 1.3, "hole_frohlich_coupling": null, "hole_polaron_binding_meV": null, "hole_polaron_mass_m_e": null, "mean_longitudinal_polar_phonon_meV": 53}, "structure": {"origin_choice": 2, "cell": {"a": 5.629, "c": 11.193}, "sites": [["Sr", "4a", 0, 0.75, 0.125], ["Ca", "4b", 0, 0.25, 0.375], ["F", "16f", 0.2638, 0, 0]], "relaxed_in": "r²SCAN", "starting_structure": "a calculated one from the Alexandria database"}, "ground_state": {"method": "r²SCAN", "program": "dft", "energy_above_hull_meV_per_atom": 14, "magnetic_order": "none"}, "notes_on_the_results": {"notes": ["ε∞ is 2.18 and ε₀ is 7.17, and 1/ε∞ − 1/ε₀, as a mean over directions, is 0.319. The longitudinal polar modes that screen most lie at about 53 meV.", "Electrons, at Γ: the conductivity mass is 0.54, and α uses ⟨√m⟩² = 0.54. Summed over the polar modes, α is 3.79, and with a mean phonon of 53 meV the length √(ħ/2mω) is 11.5 Å. The polaron is bound by 211 meV, and its mass is 1.3.", "Holes, at Γ: the conductivity mass is 2.1, and α uses ⟨√m⟩² = 2.9. Summed over the polar modes, α is 8.66, and with a mean phonon of 53 meV the length √(ħ/2mω) is 5.0 Å. The polaron is bound by 573 meV, and its mass is 470. With the band's anisotropy, the coupling is taken to add to the polaron's mass as α = 11.44 would in a round band. By direction and band, the masses run from about 0.86 to 6.9 or more, so one mass stands for them only roughly. The polaron's binding and mass are unsure, since so strongly coupled a carrier may well trap itself and hop, which a large polaron's model doesn't describe. None of these numbers for the holes counts as a value, since in r²SCAN another valley at a point near k = (0, 0, 0.97), or a flat stretch of the band, lies within 0.05 eV of their edge, and the model leaves that out."]}, "run_times": {"this_property": ["r²SCAN DFPT Γ-point phonons, permittivity and Born charges with their ground state (12 atoms, 75 k-points, further k-points of its own for the field's response): 16 s on 16 vCPUs (Intel Xeon).", "r²SCAN single point with band energies, 3 runs (12 atoms, 75 k-points): from 8 s (bands at 8 k-points) to 18 s (bands at 49 k-points) on 4 vCPUs (Intel Xeon), summing to 35 s.", "Together these used 6.6 vCPU-minutes."]}}